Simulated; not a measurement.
{"formula": "HfZr3O8", "space_group": "P-1", "property": "infrared spectrum", "method": {"name": "r²SCAN, from the harmonic vibrations at Γ and the Born charges", "program": "dft", "known_error": "In our tests of r²SCAN on 200 measured infrared and Raman lines of 41 crystals, half of the frequencies were within 1.6% and nine in ten within 7%, soft ones worst, but no intensity was compared with a measurement."}, "notes": ["By symmetry, the optical modes are 36Ag, seen in Raman spectra alone; and 33Au, seen in infrared spectra alone.", "The lines are at their harmonic, transverse frequencies. Stability away from Γ wasn't calculated. Intensities are areas, averaged over directions and for a mole of the formula as it's written. A relative one has the largest as 100, and is null where symmetry forbids the line. Only the main shares of the kinetic energy are given. A line with no motion named may still stretch bonds.", "The values leave out spin–orbit coupling.", "The remaining notes are on the crystal's structure and ground state.", "The gap in r²SCAN is typically 20 to 30% too narrow, by our tests."], "structure": {"cell": {"a": 5.144, "b": 5.322, "c": 10.43, "alpha": 89.94, "beta": 89.92, "gamma": 80.59}, "sites": [["Hf", "2i", 0.2236, 0.2091, 0.2291], ["Zr", "2i", 0.2233, 0.2091, 0.7292], ["Zr", "2i", 0.2245, 0.7098, 0.021], ["Zr", "2i", 0.224, 0.7095, 0.5214], ["O", "2i", 0.0488, 0.9766, 0.8782], ["O", "2i", 0.0497, 0.4786, 0.8709], ["O", "2i", 0.052, 0.9795, 0.3781], ["O", "2i", 0.0527, 0.4774, 0.3706], ["O", "2i", 0.4295, 0.3435, 0.583], ["O", "2i", 0.4305, 0.3447, 0.0842], ["O", "2i", 0.4308, 0.8467, 0.1667], ["O", "2i", 0.4322, 0.8427, 0.6669]], "relaxed_in": "r²SCAN", "starting_structure": "an ordered model of a disordered alloy, made by putting other elements into a structure from the Materials Project or the Crystallography Open Database and relaxing it with the learned potential PET-OMat"}, "values": {"infrared_active_lines": 33, "strongest_line_cm-1": 312, "its_intensity_km_per_mol": 2888, "total_intensity_km_per_mol": 14438, "highest_polar_longitudinal_frequency_cm-1": 805, "lines": [{"frequency_cm-1": 96, "symmetry": "Ag", "relative_intensity": null, "raman_active": true, "kinetic_energy": "Hf 61%, Zr 23%, O 15%"}, {"frequency_cm-1": 105, "symmetry": "Ag", "relative_intensity": null, "raman_active": true, "kinetic_energy": "O 84%"}, {"frequency_cm-1": 112, "symmetry": "Au", "relative_intensity": 0, "raman_active": false, "kinetic_energy": "Zr 72%, O 21%"}, {"frequency_cm-1": 115, "symmetry": "Ag", "relative_intensity": null, "raman_active": true, "kinetic_energy": "Hf 57%, O 25%, Zr 18%"}, {"frequency_cm-1": 134, "symmetry": "Au", "relative_intensity": 0, "raman_active": false, "kinetic_energy": "Zr 73%, O 22%"}, {"frequency_cm-1": 147, "symmetry": "Ag", "relative_intensity": null, "raman_active": true, "kinetic_energy": "Hf 76%, Zr 21%"}, {"frequency_cm-1": 159, "symmetry": "Au", "relative_intensity": 0, "raman_active": false, "kinetic_energy": "Zr 57%, Hf 38%"}, {"frequency_cm-1": 166, "symmetry": "Ag", "relative_intensity": null, "raman_active": true, "kinetic_energy": "Zr 84%"}, {"frequency_cm-1": 166, "symmetry": "Au", "relative_intensity": 0, "raman_active": false, "kinetic_energy": "Hf 47%, Zr 39%"}, {"frequency_cm-1": 175, "symmetry": "Ag", "relative_intensity": null, "raman_active": true, "kinetic_energy": "Zr 68%, Hf 19%"}, {"frequency_cm-1": 188, "symmetry": "Ag", "relative_intensity": null, "raman_active": true, "kinetic_energy": "Zr 74%, O 24%"}, {"frequency_cm-1": 200, "symmetry": "Au", "relative_intensity": 3, "raman_active": false, "kinetic_energy": "Hf 54%, Zr 27%, O 20%"}, {"frequency_cm-1": 206, "symmetry": "Ag", "relative_intensity": null, "raman_active": true, "kinetic_energy": "Zr 85%"}, {"frequency_cm-1": 218, "symmetry": "Au", "relative_intensity": 2, "raman_active": false, "kinetic_energy": "O 60%, Zr 32%"}, {"frequency_cm-1": 220, "symmetry": "Ag", "relative_intensity": null, "raman_active": true, "kinetic_energy": "O 67%, Zr 29%"}, {"frequency_cm-1": 221, "symmetry": "Au", "relative_intensity": 21, "raman_active": false, "kinetic_energy": "O 86%"}, {"frequency_cm-1": 229, "symmetry": "Ag", "relative_intensity": null, "raman_active": true, "kinetic_energy": "Zr 85%"}, {"frequency_cm-1": 238, "symmetry": "Au", "relative_intensity": 1, "raman_active": false, "kinetic_energy": "Zr 79%, O 17%"}, {"frequency_cm-1": 247, "symmetry": "Au", "relative_intensity": 3, "raman_active": false, "kinetic_energy": "O 50%, Zr 45%"}, {"frequency_cm-1": 252, "symmetry": "Ag", "relative_intensity": null, "raman_active": true, "kinetic_energy": "Zr 75%, O 22%"}, {"frequency_cm-1": 255, "symmetry": "Au", "relative_intensity": 23, "raman_active": false, "kinetic_energy": "O 62%, Zr 37%"}, {"frequency_cm-1": 263, "symmetry": "Au", "relative_intensity": 2, "raman_active": false, "kinetic_energy": "Zr 55%, O 27%, Hf 18%"}, {"frequency_cm-1": 285, "symmetry": "Ag", "relative_intensity": null, "raman_active": true, "kinetic_energy": "O 58%, Zr 38%"}, {"frequency_cm-1": 291, "symmetry": "Au", "relative_intensity": 4, "raman_active": false, "kinetic_energy": "O 79%, Zr 18%"}, {"frequency_cm-1": 294, "symmetry": "Ag", "relative_intensity": null, "raman_active": true, "kinetic_energy": "Zr 52%, O 46%"}, {"frequency_cm-1": 295, "symmetry": "Au", "relative_intensity": 2, "raman_active": false, "kinetic_energy": "O 57%, Zr 39%"}, {"frequency_cm-1": 295, "symmetry": "Ag", "relative_intensity": null, "raman_active": true, "kinetic_energy": "O 52%, Zr 39%"}, {"frequency_cm-1": 312, "symmetry": "Au", "relative_intensity": 100, "raman_active": false, "kinetic_energy": "O 81%, Zr 18%", "motion": "stretches Zr–O"}, {"frequency_cm-1": 314, "symmetry": "Ag", "relative_intensity": null, "raman_active": true, "kinetic_energy": "Zr 55%, O 39%"}, {"frequency_cm-1": 326, "symmetry": "Ag", "relative_intensity": null, "raman_active": true, "kinetic_energy": "O 95%"}, {"frequency_cm-1": 329, "symmetry": "Au", "relative_intensity": 5, "raman_active": false, "kinetic_energy": "O 84%", "motion": "stretches Zr–O"}, {"frequency_cm-1": 331, "symmetry": "Ag", "relative_intensity": null, "raman_active": true, "kinetic_energy": "O 62%, Zr 31%"}, {"frequency_cm-1": 337, "symmetry": "Au", "relative_intensity": 47, "raman_active": false, "kinetic_energy": "O 79%, Zr 18%", "motion": "stretches Zr–O"}, {"frequency_cm-1": 339, "symmetry": "Ag", "relative_intensity": null, "raman_active": true, "kinetic_energy": "O 71%, Zr 28%", "motion": "stretches Zr–O"}, {"frequency_cm-1": 340, "symmetry": "Ag", "relative_intensity": null, "raman_active": true, "kinetic_energy": "O 66%, Zr 33%"}, {"frequency_cm-1": 343, "symmetry": "Au", "relative_intensity": 54, "raman_active": false, "kinetic_energy": "O 70%, Zr 29%", "motion": "stretches Zr–O"}, {"frequency_cm-1": 345, "symmetry": "Au", "relative_intensity": 15, "raman_active": false, "kinetic_energy": "O 82%, Zr 17%", "motion": "stretches Zr–O"}, {"frequency_cm-1": 372, "symmetry": "Ag", "relative_intensity": null, "raman_active": true, "kinetic_energy": "O 74%, Zr 23%", "motion": "stretches Zr–O"}, {"frequency_cm-1": 377, "symmetry": "Ag", "relative_intensity": null, "raman_active": true, "kinetic_energy": "O 91%", "motion": "stretches Zr–O"}, {"frequency_cm-1": 381, "symmetry": "Au", "relative_intensity": 2, "raman_active": false, "kinetic_energy": "O 94%"}, {"frequency_cm-1": 383, "symmetry": "Ag", "relative_intensity": null, "raman_active": true, "kinetic_energy": "O 98%"}, {"frequency_cm-1": 396, "symmetry": "Au", "relative_intensity": 56, "raman_active": false, "kinetic_energy": "O 87%", "motion": "stretches Zr–O and Hf–O"}, {"frequency_cm-1": 400, "symmetry": "Au", "relative_intensity": 52, "raman_active": false, "kinetic_energy": "O 65%, Zr 33%", "motion": "stretches Zr–O"}, {"frequency_cm-1": 460, "symmetry": "Ag", "relative_intensity": null, "raman_active": true, "kinetic_energy": "O 97%", "motion": "stretches Zr–O"}, {"frequency_cm-1": 466, "symmetry": "Au", "relative_intensity": 1, "raman_active": false, "kinetic_energy": "O 97%", "motion": "stretches Zr–O"}, {"frequency_cm-1": 468, "symmetry": "Ag", "relative_intensity": null, "raman_active": true, "kinetic_energy": "O 98%", "motion": "stretches Zr–O"}, {"frequency_cm-1": 474, "symmetry": "Ag", "relative_intensity": null, "raman_active": true, "kinetic_energy": "O 99%", "motion": "stretches Zr–O"}, {"frequency_cm-1": 474, "symmetry": "Au", "relative_intensity": 5, "raman_active": false, "kinetic_energy": "O 98%", "motion": "stretches Zr–O"}, {"frequency_cm-1": 482, "symmetry": "Au", "relative_intensity": 23, "raman_active": false, "kinetic_energy": "O 98%", "motion": "stretches Zr–O"}, {"frequency_cm-1": 490, "symmetry": "Au", "relative_intensity": 34, "raman_active": false, "kinetic_energy": "O 97%", "motion": "stretches Zr–O"}, {"frequency_cm-1": 497, "symmetry": "Ag", "relative_intensity": null, "raman_active": true, "kinetic_energy": "O 99%"}, {"frequency_cm-1": 503, "symmetry": "Ag", "relative_intensity": null, "raman_active": true, "kinetic_energy": "O 98%", "motion": "stretches Zr–O"}, {"frequency_cm-1": 504, "symmetry": "Au", "relative_intensity": 0, "raman_active": false, "kinetic_energy": "O 98%"}, {"frequency_cm-1": 537, "symmetry": "Ag", "relative_intensity": null, "raman_active": true, "kinetic_energy": "O 99%", "motion": "stretches Zr–O"}, {"frequency_cm-1": 540, "symmetry": "Ag", "relative_intensity": null, "raman_active": true, "kinetic_energy": "O 99%", "motion": "stretches Zr–O"}, {"frequency_cm-1": 543, "symmetry": "Au", "relative_intensity": 0, "raman_active": false, "kinetic_energy": "O 99%"}, {"frequency_cm-1": 551, "symmetry": "Ag", "relative_intensity": null, "raman_active": true, "kinetic_energy": "O 100%", "motion": "stretches Zr–O"}, {"frequency_cm-1": 573, "symmetry": "Au", "relative_intensity": 15, "raman_active": false, "kinetic_energy": "O 99%", "motion": "stretches Zr–O"}, {"frequency_cm-1": 576, "symmetry": "Ag", "relative_intensity": null, "raman_active": true, "kinetic_energy": "O 99%", "motion": "stretches Zr–O"}, {"frequency_cm-1": 580, "symmetry": "Au", "relative_intensity": 3, "raman_active": false, "kinetic_energy": "O 99%", "motion": "stretches Zr–O"}, {"frequency_cm-1": 609, "symmetry": "Ag", "relative_intensity": null, "raman_active": true, "kinetic_energy": "O 100%", "motion": "stretches Zr–O"}, {"frequency_cm-1": 635, "symmetry": "Ag", "relative_intensity": null, "raman_active": true, "kinetic_energy": "O 98%", "motion": "stretches Zr–O"}, {"frequency_cm-1": 641, "symmetry": "Au", "relative_intensity": 0, "raman_active": false, "kinetic_energy": "O 100%", "motion": "stretches Zr–O"}, {"frequency_cm-1": 712, "symmetry": "Au", "relative_intensity": 1, "raman_active": false, "kinetic_energy": "O 99%", "motion": "stretches Zr–O"}, {"frequency_cm-1": 713, "symmetry": "Ag", "relative_intensity": null, "raman_active": true, "kinetic_energy": "O 99%", "motion": "stretches Zr–O"}, {"frequency_cm-1": 717, "symmetry": "Au", "relative_intensity": 21, "raman_active": false, "kinetic_energy": "O 99%", "motion": "stretches Zr–O"}, {"frequency_cm-1": 746, "symmetry": "Ag", "relative_intensity": null, "raman_active": true, "kinetic_energy": "O 92%", "motion": "stretches Zr–O"}, {"frequency_cm-1": 754, "symmetry": "Ag", "relative_intensity": null, "raman_active": true, "kinetic_energy": "O 99%", "motion": "stretches Zr–O"}, {"frequency_cm-1": 756, "symmetry": "Au", "relative_intensity": 0, "raman_active": false, "kinetic_energy": "O 89%", "motion": "stretches Zr–O"}]}, "ground_state": {"method": "r²SCAN", "program": "dft", "energy_above_hull_meV_per_atom": 0, "magnetic_order": "none"}, "notes_on_the_results": {"notes": ["The Born charges, as means over directions and each element's atoms, are 5.21 for Hf, 5.27 for Zr and −2.63 for O."]}, "run_times": {"this_property": ["r²SCAN DFPT Γ-point phonons, permittivity and Born charges with their ground state (24 atoms, 40 k-points, further k-points of its own for the field's response): 1.8 min on 16 vCPUs (Intel Xeon)."]}}